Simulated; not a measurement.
{"formula": "Rb2K3NaF6", "space_group": "C2/m", "property": "band gap", "method": {"name": "HSE06, without phonons or spin–orbit coupling, but for the values that name the coupling", "program": "dft"}, "notes": ["Coordinates of k are in the reciprocal axes of the conventional cell."], "structure": {"cell": {"a": 6.572, "b": 11.363, "c": 6.473, "beta": 109.8}, "sites": [["Rb", "4g", 0, 0.1673, 0], ["K", "2c", 0, 0, 0.5], ["K", "4h", 0, 0.3346, 0.5], ["Na", "2b", 0, 0.5, 0], ["F", "4i", 0.2836, 0, 0.2377], ["F", "8j", 0.2372, 0.3474, 0.2516]], "relaxed_in": "r²SCAN", "starting_structure": "a calculated one from the Alexandria database"}, "values": {"band_gap_eV": 7.92, "gap_type": "indirect", "valence_top_at": "zone-boundary point k = (0, 1, 0)", "conduction_bottom_at": "Γ", "least_direct_gap_eV": 7.96, "least_direct_gap_at": "Γ", "band_gap_with_spin_orbit_eV": 7.91}, "ground_state": {"method": "r²SCAN", "program": "dft", "energy_above_hull_meV_per_atom": 39, "band_gap_eV": 6.61, "magnetic_order": "none"}, "notes_on_the_results": {"notes": ["The gap with spin–orbit coupling is HSE06's, less the 0.01 eV that the coupling takes from the gap in r²SCAN on this structure."], "on_the_method": {"known_error": "In our tests on 19 halides to which it gave over 6 eV, HSE06 was 2 eV narrower than the measured gap on average."}}, "run_times": {"this_property": ["HSE06 single point with band energies (12 atoms, 3×3×3 k-mesh, bands at 8 k-points): 9 s on 16 vCPUs (Intel Xeon).", "r²SCAN+SOC single point with band energies (12 atoms, 36 k-points, with a search for the band edges over many further k-points): 6 s on 16 vCPUs (AMD EPYC).", "Together these used 4.0 vCPU-minutes.", "Of these, the runs added for a study of the band edges with spin–orbit coupling (methods run: r²SCAN+SOC) used 96 vCPU-seconds.", "A calculation may also rest on runs that weren't added for it."]}}